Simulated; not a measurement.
{"formula": "SrMg4Ga4", "space_group": "P4_2/nmc", "property": "orbital make-up of the electronic states", "method": {"name": "r²SCAN, with Löwdin's projections of the states", "program": "our DFT code", "known_error": "In our tests on 61 crystals, our DFT code and VASP agreed within 0.05 eV on a centre and 1 point on a share nine times in ten, but another choice of orbitals often changes a share by 10 to 60% of itself, and typically moves a centre by 0.1 eV, or by 0.3 for an early metal's d and 0.7 for a metal's p."}, "notes": ["Our DFT code projects the states on free atoms' orbitals, made orthogonal by Löwdin's method, and our own script averages over energy, so counts and shares are approximate.", "A shell's centre is the mean energy of the middle 80% of its filled states, over all its element's atoms, and its marks are the means around their 10% and 90% points. Its count includes its share of the bonds, so a formally empty shell has one too.", "Energies are from the Fermi level, and states are counted down to −17 eV. A shell may have gaps between its marks, so its centre is a mean and needn't be a level. Weight in a distant band can pull a mark far out, and the centre too.", "Densities of states are of both spins, and are converged to about 5%, except beside narrow peaks and in dips. Those at the Fermi level are averaged over about 0.1 eV, so beside a steep edge they take in its tail.", "The rest of the states lies in shells that aren't named, such as most elements' outer s, or in no orbital, as between the atoms. Most metals' empty p shells aren't projected on, so their neighbours' counts and shares take in part of that weight.", "The empty d shell of Sr is projected on for the shares, and not for the counts.", "The d shell of Sr is wide enough to take in part of the neighbours' states, so its weight at the Fermi level can be too high."], "structure": {"origin_choice": 2, "cell": {"a": 6.702, "c": 9.108}, "sites": [["Sr", "2a", 0.75, 0.25, 0.75], ["Mg", "8g", 0.25, -0.002, 0.6287], ["Ga", "8g", 0.25, 0.0647, 0.9274]], "relaxed_in": "r²SCAN", "starting_structure": "a calculated one from the Alexandria database"}, "values": {"filled_shells": {"Ga 4s": {"electrons_per_atom": 1.5, "centre_eV": -6.28, "lower_mark_eV": -8.5, "upper_mark_eV": -2.0}, "Ga 4p": {"electrons_per_atom": 3.1, "centre_eV": -2.28, "lower_mark_eV": -5.7, "upper_mark_eV": -0.4}}, "states_at_the_fermi_level_per_eV_per_atom": 0.31, "mean_states_per_eV_per_atom_in_ranges_from_the_fermi_level": {"−1.5 to 0 eV": 0.43, "−0.3 to 0 eV": 0.43, "0 to 0.3 eV": 0.23, "0 to 1.5 eV": 0.32}, "shares_at_the_fermi_level_percent": {"Ga 4p": 64, "Sr 4d": 16, "Ga 4s": 9, "the rest": 11}, "states_at_the_fermi_level_per_eV_per_atom_of_its_element": {"Sr 4d": 0.44, "Ga 4s": 0.066, "Ga 4p": 0.45}}, "ground_state": {"method": "r²SCAN", "program": "our DFT code", "energy_above_hull_meV_per_atom": 79, "magnetic_order": "none"}, "notes_on_the_results": {"notes": ["Within 1.5 eV of the Fermi level the density of states, per eV and atom and averaged over about 0.1 eV, is highest (0.50) at −1.15 eV. Within 1.5 eV of the Fermi level it is lowest (0.22) at +0.15 eV."]}, "run_times": {"this_property": ["Our DFT code, r²SCAN single point with density of states, 2 runs (18 atoms, 144 k-points, 800-point k-mesh for the density of states): 69 to 76 s each on 16 vCPUs (Intel Xeon).", "Of these, the runs added for the analysis of the shells (methods run: r²SCAN) used 18 vCPU-minutes.", "Of these, the runs added for the analysis of the Fermi level (methods run: r²SCAN) used 20 vCPU-minutes.", "A calculation may also rest on runs that weren't added for it."]}}